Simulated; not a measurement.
{"property": "formation energy and charge levels of a defect in a 2D semiconductor or insulator", "host": "monolayer arsenene (buckled honeycomb)", "formula": "As", "defect": "I on a site of As", "symbol": "I_As", "series": ["Atoms on a site of As, in monolayer arsenene, with what is put in changing", "Monolayers with I on the site of an atom, with the host changing"], "method": "Plane-wave PAW DFT in our DFT code, on a free-standing monolayer that repeats only in its plane, with no symmetry and no vibrations. r²SCAN+rVV10 made 89 rough relaxations in a cell of 32 sites at one k-point, from different sites, remade bonds, random moves and net spins, and from the lowest neutral shapes among 120 relaxations in a learned potential. The search had no starts from the learned potential PET-MAD. In 3,051 other cases its starts gave a neutral form over 0.1 eV (4% of a typical gap) below the other first starts' in 1.0%, and such a form of another defect in 2.4%. That test covered only neutral states. r²SCAN+rVV10 relaxed the lowest few at each charge in the main cell of 72 sites at Γ, and HSE06, which has no dispersion here, relaxed the lowest few of those, and each charge's shape at the next. r²SCAN+rVV10 also tried HSE06's lowest. rev-vdW-DF2 relaxed only r²SCAN+rVV10's lowest, or failing that HSE06's. Each of these three functionals has its own lattice, which is held. Forces were brought under 0.025 eV/Å. The charges from −2 to +2 were tried. The screened hybrid is a single point on HSE06's structure. It is r²SCAN with a share of exact exchange that follows the sheet's calculated screening, from 8% at short range to 100% at long range. Spin–orbit coupling is only in the values that name it, which are single points with any moment along the normal. Each listed charge's lowest state in the main cell was tested by our DFT code's search for lower electronic states. A charged cell is corrected to a lone defect by our own form of the dielectric-slab correction (after Komsa and others, Phys. Rev. X 4, 031044), with r²SCAN+rVV10's static polarisabilities and the far atoms' potentials.", "lab_check_and_known_error": "This kind missed its lab check for levels, sites and ionisation energies, and passed it for the type of doping. The levels were measured by tunnelling in Mo and W dichalcogenides on substrates, while these sheets are free, and are themselves uncertain by 0.1 to 0.35 eV. With spin–orbit shifts added, HSE06's one-electron levels missed 21 measured depths by 0.30 eV on average (14% of the gap, against a mark of 10%), mostly by being shallower, and ordered 87% of clearly different pairs rightly. Its charge transition levels missed 12 by 0.29 eV (15%), the screened hybrid's by 0.27 (14%), and both ordered only 55% rightly. HSE06 had the measured type of doping in 24 of 26 cases, and the site, shape or spin in 10 of 14, some of them measured on thicker crystals, and two hosts' ionisation energies missed by 3% on average. Before doubtful measurements were set aside those were 25 of 29, 10 of 15 and, for three hosts, 6%. No formation energy was checked against a measurement. In r²SCAN+rVV10, and mostly in Mo and W dichalcogenides, a cell about twice as large moved formation energies and levels by 0.02 eV on average (under 1% of the mean energy or gap), though a shallow carrier's can move by 0.2. In that functional VASP repeated 49 formation energies to 0.02 eV on average (0.7% of their mean size), and 99 levels to under 0.01 eV (0.3% of the gap). In 59 cases from across this kind, a search with three times the starts found an HSE06 state that was over 0.1 eV lower (4% of a typical gap) at 10 of 195 charges, by up to 0.85 eV, though at none in a Mo or W dichalcogenide.", "definitions": "A defect counts as named while its guests stay near their sites and no other atom leaves its own by most of a bond. Other defects of the same atoms, such as swaps, weren't searched in full. Charge transition levels are thermodynamic, between the lowest shapes and spins found at each charge, and include the weakly screened energy of charging a sheet in vacuum. Of the band gaps, only the screened hybrid's and G₀W₀'s have that energy too, so a level just beyond another method's edge (a negative depth) can be inside a free sheet's gap. The screened hybrid's depths can be a few tenths of an eV too large, as its gap is mostly wider than G₀W₀'s and lacks spin–orbit coupling. A substrate or a dielectric would narrow the gap, and make donors and acceptors shallower. A carrier spreads over the cell if its mean weight on the outer half of the atoms is over 60% of that on all. A charge that is only such a carrier isn't counted, and a method that doesn't hold a charge has no value for its levels. A defect that is positive at mid-gap acts as a donor, and one that is negative as an acceptor, while a neutral one may still be a deep trap. There two charges are given where a level lies within 0.1 eV, and a neutral defect's spread carrier counts as given up. The screening length is 2π times the in-plane polarisability. One-electron levels are Kohn–Sham eigenvalues above that method's valence band, aligned by the far atoms with no charge correction. They're among the ten bands on either side of the last filled one, less those that spread over the cell. Without spin or spin–orbit coupling each holds two electrons. HSE06's solid reservoirs have r²SCAN+rVV10's cells, which are scaled to its own minimum unless they hold layers, chains or molecules. In a limit that is rich in one of the host's elements, the monolayer sets the other's, and no further compound is considered. A method in which the monolayer is unstable against its elements has no such limits. Heights count from the bent sheet, and nearest atoms are in Å from the defect's middle, with z along the normal. Moments are Hirshfeld's. A small v is a vacancy.", "notes": ["I_As(+1) is counted, in r²SCAN+rVV10 and the runs that start from it, with another shape. There: One I lies 1.68 Å outwards and 0.51 Å sideways from a site of As, with 1 As at 2.59 Å. From it, that site's other neighbours are 2 As at 4.10 Å. The sheet bends by 0.3 Å across the cell.", "In HSE06 the level to the charge +2 lies well inside the valence band, and isn't listed.", "In HSE06 the level to the charge -2 lies well inside the conduction band, and isn't listed.", "In HSE06 the charge +1 is stable over less than 0.15 eV, which is within the method's error."], "host_values": {"lattice_constants_Å": {"HSE06": [3.566], "r²SCAN+rVV10": [3.562], "rev-vdW-DF2": [3.593]}, "bonds_in_HSE06_Å": {"As–As": [2.47]}, "band_gap_eV": {"HSE06": 2.27, "screened hybrid": 3.08, "r²SCAN+rVV10": 1.92, "rev-vdW-DF2": 1.56, "r²SCAN+rVV10 with spin–orbit coupling": 1.8, "G₀W₀ from r²SCAN, on HSE06's structure": 3.05}, "valence_band_from_the_vacuum_eV": {"HSE06": -5.86, "screened hybrid": -6.29, "r²SCAN+rVV10": -5.67, "rev-vdW-DF2": -5.49, "r²SCAN+rVV10 with spin–orbit coupling": -5.54}, "static_screening_length_in_r²SCAN+rVV10_Å": 25.6}, "formation_energy_when_neutral_eV": {"caution": "Some of these results are doubtful; see the notes after them.", "from solid I (Cmce) and solid As (R-3m)": {"HSE06": 1.36, "r²SCAN+rVV10": 1.31, "rev-vdW-DF2": 1.06}, "with As from the monolayer itself": {"HSE06": 1.34, "r²SCAN+rVV10": 1.4, "rev-vdW-DF2": 1.18}, "notes_on_the_results": {"caution": ["The defect overlaps its images, so this value depends on the cell's size. In r²SCAN+rVV10 it moves by +0.25 eV from Γ to the zone's boundary. The defect bends or strains the whole cell, so its energies depend on the cell's size, and a substrate would change them."]}}, "charge_with_the_Fermi_level_at_mid_gap": {"HSE06": "0", "screened hybrid": "0", "r²SCAN+rVV10": "0", "rev-vdW-DF2": "0"}, "charges_stable_within_the_gap": {"HSE06": [1, 0, -1], "screened hybrid": [1, 0, -1]}, "charge_transition_levels": [{"transition": "(+1/0)", "caution": "Some of these results are doubtful; see the notes after them.", "from_the_vacuum_eV": {"HSE06": -5.85, "screened hybrid": -5.89, "r²SCAN+rVV10": -5.89, "rev-vdW-DF2": -5.8, "r²SCAN+rVV10 with spin–orbit coupling": -5.87}, "above_the_valence_band_eV": {"HSE06": 0.0, "screened hybrid": 0.41, "r²SCAN+rVV10": -0.23, "rev-vdW-DF2": -0.31, "r²SCAN+rVV10 with spin–orbit coupling": -0.32}, "below_the_conduction_band_eV": {"HSE06": 2.27, "screened hybrid": 2.68, "r²SCAN+rVV10": 2.15, "rev-vdW-DF2": 1.88, "r²SCAN+rVV10 with spin–orbit coupling": 2.12}, "notes_on_the_results": {"caution": ["The defect overlaps its images, so this value depends on the cell's size. In r²SCAN+rVV10 it moves by -0.15 eV from Γ to the zone's boundary. At the charge +1, r²SCAN+rVV10 has another shape or spin than HSE06, and rev-vdW-DF2 starts from that."]}}, {"transition": "(0/-1)", "from_the_vacuum_eV": {"HSE06": -4.03, "screened hybrid": -4.12, "r²SCAN+rVV10": -4.06, "rev-vdW-DF2": -4.01, "r²SCAN+rVV10 with spin–orbit coupling": -4.06}, "above_the_valence_band_eV": {"HSE06": 1.83, "screened hybrid": 2.17, "r²SCAN+rVV10": 1.61, "rev-vdW-DF2": 1.48, "r²SCAN+rVV10 with spin–orbit coupling": 1.49}, "below_the_conduction_band_eV": {"HSE06": 0.44, "screened hybrid": 0.91, "r²SCAN+rVV10": 0.31, "rev-vdW-DF2": 0.08, "r²SCAN+rVV10 with spin–orbit coupling": 0.31}}], "agreement_of_the_methods": "HSE06, r²SCAN+rVV10 and rev-vdW-DF2 agree on the sign of the formation energy from the elements, and span 0.30 eV, or 22% of the largest. HSE06, screened hybrid, r²SCAN+rVV10 and rev-vdW-DF2 agree on its charge at mid-gap. From the vacuum, the 4 functionals' (+1/0) levels span 0.09 eV, or 4% of HSE06's gap. From the vacuum, the 4 functionals' (0/-1) levels span 0.11 eV, or 5% of HSE06's gap.", "states": [{"charge": 1, "method": "HSE06", "net_spin_μB": 1, "structure": "One I lies 0.89 Å outwards and 0.21 Å sideways from a site of As, with 2 As at 2.69 Å. From it, that site's other neighbours are 1 As at 3.72 Å. The sheet bends by 0.4 Å across the cell.", "largest_moments_μB": ["As 0.67"], "Bader_charges_e": ["I -0.08"], "one_electron_levels_in_the_gap_eV": {"HSE06": ["1.45: up, empty, 74% on As, 26% on I", "1.67: up, empty, 79% on As, 21% on I", "1.44 (×2): down, empty, 84% on As, 16% on I", "1.69: down, empty, 81% on As, 19% on I"], "r²SCAN+rVV10 with spin–orbit coupling": ["0.34: empty", "0.43: empty", "0.92: empty"]}, "charge_correction_eV": 0.74, "nearest_atoms": ["I 0.00 0.00 1.92", "As -1.80 -0.86 0.11", "As 1.80 -0.86 0.11", "As 0.00 2.50 -0.84", "As -1.72 3.33 0.68", "As 1.73 3.33 0.68", "As -1.88 -3.03 1.25", "As 1.89 -3.03 1.25", "As -3.71 0.31 1.11", "As 3.72 0.31 1.11"], "next_states_found": [{"higher_by_eV": {"HSE06": 0.14}, "net_spin_μB": 1, "structure": "One I lies 1.77 Å outwards and 0.60 Å sideways from a site of As, with 1 As at 2.58 Å. From it, that site's other neighbours are 2 As at 4.20 Å. The sheet bends by 0.4 Å across the cell."}]}, {"charge": 0, "method": "HSE06", "net_spin_μB": 0, "structure": "One I lies 1.88 Å outwards and 0.70 Å sideways from a site of As, with 1 As at 2.58 Å. From it, that site's other neighbours are 2 As at 4.21 Å. Around a taken site of As, As–As has closed from 3.57 to 2.78 Å. The sheet bends by 0.5 Å across the cell.", "Bader_charges_e": ["I -0.24"], "one_electron_levels_in_the_gap_eV": {"HSE06": ["0.08: filled, 100% on As", "1.85: empty, 100% on As"], "r²SCAN+rVV10 with spin–orbit coupling": ["1.29 (×2): empty"]}, "nearest_atoms": ["I 0.00 0.35 2.93", "As 0.00 1.64 0.70", "As -1.39 -1.43 -0.62", "As 1.39 -1.43 -0.62", "As 3.22 -0.44 0.89", "As -3.22 -0.44 0.89", "As -1.69 -3.52 0.63", "As 1.70 -3.52 0.63", "As -1.94 3.00 1.36", "As 1.94 3.00 1.36"], "next_states_found": [{"higher_by_eV": {"HSE06": 0.17}, "net_spin_μB": 2, "structure": "One I lies 1.57 Å outwards and 0.39 Å sideways from a site of As, with 1 As at 2.59 Å. From it, that site's other neighbours are 2 As at 4.01 Å. The sheet bends by 0.3 Å across the cell."}, {"higher_by_eV": {"HSE06": 0.82}, "net_spin_μB": 0, "structure": "One I lies 0.96 Å outwards and 0.26 Å sideways from a site of As, with 2 As at 2.69 Å. From it, that site's other neighbours are 1 As at 3.87 Å. The sheet bends by 0.5 Å across the cell."}]}, {"charge": -1, "method": "HSE06", "net_spin_μB": 1, "structure": "One I lies 1.75 Å outwards and 0.53 Å sideways from a site of As, with 1 As at 2.58 Å. From it, that site's other neighbours are 2 As at 4.20 Å. The sheet bends by 0.5 Å across the cell.", "largest_moments_μB": ["As 0.36", "As 0.36"], "Bader_charges_e": ["I -0.27"], "one_electron_levels_in_the_gap_eV": {"HSE06": ["0.45: up, filled, 100% on As", "1.04: up, filled, 100% on As", "1.06: down, filled, 99% on As", "1.99: down, empty, 99% on As"], "r²SCAN+rVV10 with spin–orbit coupling": ["0.38: filled", "0.82: filled", "0.92: filled", "1.53: empty"]}, "charge_correction_eV": 0.72, "nearest_atoms": ["I 0.00 0.27 2.74", "As 0.00 1.57 0.51", "As -1.81 -1.30 -0.71", "As 1.81 -1.30 -0.71", "As 3.45 -0.36 0.85", "As -3.45 -0.36 0.85", "As -1.76 -3.32 0.63", "As 1.76 -3.32 0.63", "As 1.91 2.96 1.28", "As -1.91 2.96 1.28"]}], "lowest_neutral_shapes_of_the_search": [{"method": "r²SCAN+rVV10, roughly, in the small cell", "above_the_lowest_eV": 0.0, "net_spin_μB": 0, "structure": "One I lies 1.79 Å outwards and 0.66 Å sideways from a site of As, with 1 As at 2.59 Å. From it, that site's other neighbours are 2 As at 4.12 and 4.14 Å. Around a taken site of As, As–As has closed from 3.56 to 3.06 Å. The sheet bends by 0.2 Å across the cell."}, {"method": "r²SCAN+rVV10, roughly, in the small cell", "above_the_lowest_eV": 0.27, "net_spin_μB": 2, "structure": "One I lies 1.36 Å outwards and 0.30 Å sideways from a site of As, with 1 As at 2.61 Å. From it, that site's other neighbours are 2 As at 3.64 and 3.83 Å. The sheet bends by 0.2 Å across the cell."}, {"method": "r²SCAN+rVV10, roughly, in the small cell", "above_the_lowest_eV": 0.32, "net_spin_μB": 0, "structure": "One I lies 1.70 Å outwards and 0.66 Å sideways from a site of As, with 1 As at 2.60 Å. From it, that site's other neighbours are 2 As at 3.99 and 4.01 Å. Of the host's atoms, these have drawn together: As–As from 3.56 to 2.72 Å. The sheet bends by 0.3 Å across the cell."}, {"method": "r²SCAN+rVV10, roughly, in the small cell", "above_the_lowest_eV": 0.74, "net_spin_μB": 0, "structure": "One I lies 0.82 Å outwards and 0.10 Å sideways from a site of As, with 2 As at 2.70 Å. From it, that site's other neighbours are 1 As at 3.71 Å. The sheet bends by 0.2 Å across the cell."}], "run_times": ["r²SCAN+rVV10 single point in our DFT code (32 atoms): 14 s on 4 vCPUs (AMD EPYC).", "r²SCAN+rVV10 rough relaxations of the search, up to eight in turn, in our DFT code, 20 runs (32 atoms): 56 to 2,323 s each on 4 vCPUs (AMD EPYC 9755).", "relaxations with a learned potential, and not DFT (32 atoms): 7 s on one shared H100.", "r²SCAN+rVV10 single point in our DFT code, 7 runs (72 atoms): 25 to 130 s each on 16 vCPUs (AMD EPYC, AMD EPYC 9755, Intel Xeon).", "r²SCAN+rVV10 relaxation in our DFT code, 19 runs (72 atoms): 104 to 561 s each on 16 vCPUs (AMD EPYC 9755, Intel Xeon 6975P-C).", "HSE06 single point in our DFT code (72 atoms): 18 s on one H200.", "HSE06 relaxation in our DFT code, 20 runs (72 atoms): 13 to 33 s each on one H100.", "HSE06 search for a lower electronic state in our DFT code, 5 runs (72 atoms): 29 to 36 s each on one H100.", "r²SCAN+rVV10 search for a lower electronic state in our DFT code, 7 runs (72 atoms): 164 to 315 s each on 16 vCPUs (AMD EPYC 9755, Intel Xeon 6975P-C).", "screened hybrid single point in our DFT code (72 atoms): 23 s on one H200.", "screened hybrid single point with a search for a lower electronic state in our DFT code, 5 runs (72 atoms): 30 to 79 s each on one H100.", "rev-vdW-DF2 single point in our DFT code (72 atoms): 17 s on 16 vCPUs (AMD EPYC).", "rev-vdW-DF2 relaxation with a search for a lower electronic state in our DFT code, 5 runs (72 atoms): 123 to 320 s each on 16 vCPUs (AMD EPYC 9755, Intel Xeon 6975P-C).", "r²SCAN+rVV10 spin–orbit single point in our DFT code (72 atoms): 10 s on one H200.", "r²SCAN+rVV10 spin–orbit single point with a search for a lower electronic state in our DFT code, 5 runs (72 atoms): 11 to 24 s each on one H100."]}